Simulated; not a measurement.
{"step": "AlHBr2* → AlHBr* + Br*", "face": "γ-TiAl(110)", "about": "Part of a network of reactions for the thermal atomic layer deposition of TiAl on itself. The slab was cut from the crystal at rev-vdW-DF2's lattice (a = 2.808, c = 4.064 Å), and is 8.4 Å thick, with its lowest 57% of atoms held and Al outermost. Its indices are those of the usual four-atom cell, whose a is √2 times that one. In rev-vdW-DF2 it had the lowest surface energy, by only 1 to 3%, of 8 endings of 5 low-index faces that aren't polar, each in its smallest cell, at chemical potentials midway between those of the film's equilibria with its two neighbouring solids. In rev-vdW-DF2's tests of this slab with Cl, CO and an adatom, a finer k-mesh than the energies' moved an energy of adsorption by up to 0.02 eV (1.3%), a wider cell (where the site was the same) by 0.02 eV (1.4%), and more held layers by 0.09 eV (6.0%), where the percentages are of those energies' mean size. The film is taken to be this form of the crystal, though it may grow in another, or be amorphous. The clean slab has no moment in rev-vdW-DF2, but r²SCAN+rVV10 has a magnetic state that is 5 meV an atom lower, which isn't used.", "method": "Plane-wave PAW DFT in our DFT code. rev-vdW-DF2 made the structures and vibrations, from starts that learned potentials proposed, and r²SCAN+rVV10, optB88-vdW and RPBE are single points on those structures. optB88-vdW is close kin to rev-vdW-DF2, so their agreement shows little, and RPBE has no dispersion, so it binds large fragments too weakly. A star marks what is adsorbed. Each fragment is alone in its cell on a clean face, where a film that grows is crowded and rough. Energies are electronic, with no zero-point energy unless they say so. The slab is Al48Ti36, with its lowest 48 atoms held, in a cell of 1.37 nm² by 25 Å, with a dipole correction. Its k-mesh is 2×2 shifted for structures and 3×3 for energies, which are extrapolated from a Gaussian smearing of 0.2 eV. Each energy had a search for lower electronic states. rev-vdW-DF2's also tested for a magnet, and the other methods have spin only where it found one. Wavenumbers are with the slab held still, so by the reduced mass the stretch of a bond to one of its atoms is too low, by up to about half where that atom is much the lighter. Reactants and products are each at their lowest found, and apart, from runs that aren't among those timed here. Free molecules and solids were relaxed in rev-vdW-DF2 too, in cells and meshes of their own, and each method has one cutoff for them and the slab. Atoms count as bonded within 1.22 times the sum of their covalent radii plus 0.1 Å, and hollows of different stacking aren't told apart.", "search": "The learned potential PET-MAD began 18 scans and 40 guesses with the bonds half made, and refined the lowest, which it also tried at 24 other places. Another learned potential climbed from 32 copies of the lowest tops. DFT tried 3 of the lowest paths, and a lower one may exist. Moves between sites and conformers are taken to be faster than the step. One calculator jumped between all these structures, which is the likely cause of any warning on its trajectory's energy.", "known_errors": ["Against 15 barriers of small molecules on Ru, Rh, Ir and NiAl, derived from measurements (three are those of functionals that match molecular beams, one of them RPBE), the mean absolute error was 0.41 eV (46% of the mean size) in rev-vdW-DF2, 0.50 (55%) in r²SCAN+rVV10, 0.35 (39%) in optB88-vdW and 0.16 (18%) in RPBE. On average rev-vdW-DF2 put the 7 from the gas 0.56 eV (77%) too low, the 5 splittings on the surface 0.29 eV (31%) too low and the 3 recombinations 0.28 eV (22%) too high. In rev-vdW-DF2, 29 differences between them of over 0.2 eV (0.87 on average) were 58% off, and 86% had the right sign. So rev-vdW-DF2 missed our pass mark (0.2 eV and 25%, with differences under 50% off and 85% right in sign). RPBE met it. Trends between faces are barely tested. No measured case had a halogen, a precursor or a large ligand, or was on Mo or a silicide.", "In all 26 whole reactions that were checked against tabulated enthalpies (of metal halides, carbonyls and RuO₄), all four methods put the way from the gaseous precursor to the film too far uphill, by a mean 1.6 to 1.9 eV a molecule (47% to 57% of the mean size). Their spread doesn't show this error, and how it's shared among the steps is unknown.", "A random 162 steps were searched again on PET-MAD alone, about three times as hard and from another seed. In rev-vdW-DF2 its top was over 0.1 eV lower (about 14% of a typical barrier) in 24, and that much higher in 11. Only 10 of the lower ones were converged saddles that lead to the products, and those were at most 0.5 eV lower.", "As a test of the program alone, VASP made r²SCAN+rVV10 single points on the same structures for 1099 steps of smaller fragments without spin. Its barriers differed from our DFT code's by a mean 0.004 eV (0.6% of their mean size), and by at most 0.03."], "outcome": "The top is a saddle that was converged on DFT's forces, with a negative curvature along its mode. DFT relaxations from its two sides gave the structures before and after it. Those could stop at 0.05 eV/Å, so either may be a shelf and no true minimum.", "top_above_the_reactants_eV": {"rev-vdW-DF2": 0.32, "r²SCAN+rVV10": 0.38, "optB88-vdW": 0.32, "RPBE": 0.32, "range": "0.06 eV, 18% of their mean size (0.06 eV without RPBE)"}, "top_above_the_free_molecule_eV": {"rev-vdW-DF2": -1.78, "r²SCAN+rVV10": -1.93, "optB88-vdW": -1.76, "RPBE": -1.12, "range": "0.81 eV, 49% of their mean size (0.17 eV without RPBE)", "signs": "agree"}, "reaction_energy_eV": {"rev-vdW-DF2": 0.26, "r²SCAN+rVV10": 0.31, "optB88-vdW": 0.26, "RPBE": 0.22, "range": "0.09 eV, 34% of their mean size (0.05 eV without RPBE)", "signs": "agree"}, "rates": {"about": "By transition-state theory, at kT/h over the highest in free energy of the top and the two sides, with no tunnelling, diffusion or count of equivalent paths. Where two fragments meet, a constant is per site, and is to be multiplied by both coverages. The adsorbate's atoms vibrate harmonically on a rigid slab, with imaginary modes and those under 50 cm⁻¹ raised to that, which understates the entropy of what is loosely bound.", "°C": [200, 300, 400], "forward": {"rev-vdW-DF2_zero_point_change_to_the_top_eV": -0.02, "rev-vdW-DF2_prefactor_over_the_top_at_300_°C_per_s": "2.9e+12", "log10_rate_constant_per_s": {"rev-vdW-DF2": [9.2, 9.8, 10.2], "r²SCAN+rVV10": [8.5, 9.2, 9.7], "optB88-vdW": [9.3, 9.8, 10.2], "RPBE": [9.2, 9.8, 10.2], "range": [0.8, 0.6, 0.5], "range_without_RPBE": [0.8, 0.6, 0.5]}}, "backward": {"rev-vdW-DF2_zero_point_change_to_the_top_eV": 0.0, "rev-vdW-DF2_prefactor_over_the_top_at_300_°C_per_s": "1.6e+12", "log10_rate_constant_per_s": {"rev-vdW-DF2": [11.6, 11.7, 11.8], "r²SCAN+rVV10": [11.5, 11.6, 11.7], "optB88-vdW": [11.7, 11.8, 11.8], "RPBE": [11.2, 11.4, 11.5], "range": [0.5, 0.4, 0.3], "range_without_RPBE": [0.2, 0.2, 0.1]}}, "from_the_gas": {"about": "Of an ideal gas that is trapped at every collision, and then either leaves or takes this step, on 15 sites a nm².", "collisions_per_site_and_s_at_10_Pa": [5900.0, 5400.0, 4900.0], "log10_chance_per_collision": {"rev-vdW-DF2": [0.0, 0.0, 0.0], "r²SCAN+rVV10": [0.0, 0.0, 0.0], "optB88-vdW": [0.0, 0.0, 0.0], "RPBE": [0.0, 0.0, 0.0], "range": [0.0, 0.0, 0.0], "range_without_RPBE": [0.0, 0.0, 0.0]}}}, "in_rev-vdW-DF2": {"apart": {"AlHBr2*": "Al to 4 Al and 1 Ti; Br to 1 Al (×2); H to 1 Al", "AlHBr*": "Al to 4 Al and 1 Ti; H to 1 Al", "Br*": "Br to 2 Al"}, "along_the_path": {"before": {"eV_against_the_top_on_the_structures_mesh": -0.31, "parting_Al1–Br2_Å": 2.46, "bonded": "Al to 4 Al and 1 Ti; Br to 1 Al (×2); H to 1 Al"}, "top": {"eV_against_the_top_on_the_structures_mesh": 0.0, "parting_Al1–Br2_Å": 3.38, "bonded": "Al to 4 Al and 1 Ti; Br to 1 Al; H to 1 Al"}, "after": {"eV_against_the_top_on_the_structures_mesh": -0.08, "parting_Al1–Br2_Å": 3.86, "bonded": "Al to 4 Al and 1 Ti; Br to 2 Al; H to 1 Al"}}, "at_the_top": {"bonds_to_the_slab_Å": {"Al1–Al(s)": [2.58, 2.8, 2.89, 3.12], "Al1–Ti(s)": [2.6], "Br2–Al(s)": [2.46], "H4–Al(s)": [1.77]}, "own_bonds_Å": {"Al1–Br3": 2.32, "Al1–H4": 1.78}, "bader_charge_e": -1.5, "bader_charges_e": {"Al1": 0.88, "Br2": -0.76, "Br3": -0.76, "H4": -0.86}, "work_function_eV": {"clean": 4.29, "with_it": 4.84}, "d_band_centre_of_the_bonded_atoms_when_clean_eV": 1.13, "largest_move_of_a_slab_atom_Å": 0.25, "wavenumbers_cm-1": "46i 23 36 39 114 132 152 231 416 529 1082 1267", "structure_Å": "Al1 0.00 0.00 1.27; Br2 -1.78 -2.66 2.36; Br3 1.32 0.11 3.17; H4 -1.48 0.84 1.80; Ti(s) 0.15 -0.39 -1.29; Al(s) 2.21 -1.79 -0.01; Al(s) -1.95 -1.76 0.08; Al(s) 2.29 1.01 0.02; Al(s) -2.07 1.06 0.16"}}, "notes": ["No barrier was sought between the gas and its adsorbed state."], "run_times": ["a search for a fragment's poses with the learned potential PET-MAD (88 atoms): 468 s on 16 vCPUs (AMD EPYC).", "a search for a step's saddles with the learned potential PET-MAD (88 atoms): 954 s on 16 vCPUs (Intel Xeon).", "rev-vdW-DF2 search for a saddle and its ends in our DFT code, with the learned potential PET-MAD choosing the steps, 2 runs (88 atoms): 214 to 1,099 s each on 16 vCPUs (AMD EPYC, Intel Xeon).", "rev-vdW-DF2 relaxation of a slab in our DFT code (84 atoms): 24 s on 16 vCPUs (AMD EPYC).", "rev-vdW-DF2 single point on a slab in our DFT code, with a search for lower electronic states, 3 runs (84 to 88 atoms): 22 to 260 s each on 16 vCPUs (AMD EPYC).", "r²SCAN+rVV10 single point on a slab in our DFT code, with a search for lower electronic states, 2 runs (84 to 88 atoms): 85 to 126 s each on 16 vCPUs (AMD EPYC).", "optB88-vdW single point on a slab in our DFT code, with a search for lower electronic states, 2 runs (84 to 88 atoms): 35 to 57 s each on 16 vCPUs (AMD EPYC, Intel Xeon).", "RPBE single point on a slab in our DFT code, with a search for lower electronic states, 2 runs (84 to 88 atoms): 26 to 70 s each on 16 vCPUs (AMD EPYC, Intel Xeon).", "searches for saddles and their ends with a learned potential, and not DFT (88 atoms): 12 s on one shared H100.", "rev-vdW-DF2 force constants of an adsorbate by finite differences in our DFT code (88 atoms): 378 s on 16 vCPUs (Intel Xeon)."]}